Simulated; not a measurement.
{"formula": "PbMoO4", "space_group": "I4_1/a", "property": "the gap in a hybrid whose exact exchange follows the crystal's screening at every distance", "method": {"name": "a range-separated dielectric-dependent hybrid, starting from the crystal as relaxed in r²SCAN", "program": "dft", "run_in": "DD-RSH-CAM with spin–orbit coupling", "in_general": "DD-RSH-CAM (Chen et al., 2018, Phys. Rev. Materials 2, 073803) has full exact exchange at short range, and at long range a share 1/ε∞, by r²SCAN. Elements beyond Ni bring spin–orbit coupling, except beside some lanthanides. Zero-point motion is omitted. On 37 semiconductors without O or Cu, at measured cells, its mean error was 0.16 eV, and plain HSE06's 0.22. Many oxides' gaps are 0.5 to 1 eV too wide. The DFT code gives the permittivity, the screening and the levels. Our own scripts fit the range, and find the band edges, taking levels between the k-mesh's points from a like hybrid of shorter range.", "caveats": ["Where a band edge is made of d levels whose shell isn't full, DD-RSH-CAM's gap can be far too wide: by 1 to 3 eV in the monoxides from MnO to NiO (Liu et al., 2020, J. Phys.: Condens. Matter 32, 015502). In our tests it is 0.7 eV too wide in TiO₂, whose shell is empty, and in LiCoO₂, whose cobalt has no moment, it is 6.5 eV where HSE06 gives 4.2."]}, "notes": ["The DFT code calculated the crystal as relaxed in r²SCAN, with no atom moved, and made its orbitals self-consistent in the dielectric-dependent hybrid DD-RSH-CAM. Here its share of exact exchange falls from 100% at short range to 20.4% at long range, and the rest is PBE's. The share is half way down when two electrons are 0.36 Å apart.", "Where a band edge is made of d levels whose shell isn't full, DD-RSH-CAM's gap can be far too wide: by 1 to 3 eV in the monoxides from MnO to NiO (Liu et al., 2020, J. Phys.: Condens. Matter 32, 015502). In our tests it is 0.7 eV too wide in TiO₂, whose shell is empty, and in LiCoO₂, whose cobalt has no moment, it is 6.5 eV where HSE06 gives 4.2."], "values": {"band_gap_by_DD-RSH-CAM_in_eV": 4.37, "excess_of_the_least_direct_gap_over_the_band_gap_by_DD-RSH-CAM_in_eV": 0.15, "electronic_permittivity_by_r²SCAN": 4.91, "inverse_range_of_the_screening_in_Å⁻¹": 1.32}, "structure": {"origin_choice": 2, "cell": {"a": 5.455, "c": 12.067}, "sites": [["Pb", "4a", 0, 0.25, 0.125], ["Mo", "4b", 0, 0.25, 0.625], ["O", "16f", 0.1385, 0.0165, 0.7063]], "relaxed_in": "r²SCAN", "starting_structure": "a measured one from the Crystallography Open Database"}, "notes_on_the_results": {"notes": ["The share at long range is the inverse of the electronic permittivity, which by perturbation theory in r²SCAN is 4.91, the mean of the principal values 4.65, 5.04 and 5.04.", "The inverse range, μ = 1.32 Å⁻¹, is fitted to the screening, as calculated at 752 wavevectors in the random-phase approximation on r²SCAN's bands.", "Band gap in DD-RSH-CAM, with spin–orbit coupling: 4.37 eV, indirect, from a point near k = (0.34, 0.4, 0) to a point near k = (0.47, 0.03, 0.01). The least direct gap is 4.53 eV, at a point near k = (0.47, 0.01, 0). Without the coupling the band gap is 4.52 eV. Here k is in the reciprocal axes of the conventional cell."]}, "run_times": {"this_calculation": ["r²SCAN DFPT permittivity and Born charges with their ground state (12 atoms, 75 k-points, 144-point k-mesh for the field's response in a reduced basis): 99 s on 16 vCPUs (Intel Xeon).", "RPA@r²SCAN dielectric matrix at one q-point with its ground state (12 atoms, 4 k-points, 749 empty bands, 150 eV screening cutoff): 12 s on 16 vCPUs (Intel Xeon).", "DD-RSH-CAM single point (12 atoms, 75 k-points): 72 s on 16 vCPUs (Intel Xeon).", "DD-RSH-CAM's screened stand-in single point with band energies (12 atoms, 75 k-points, bands at 6 k-points): 90 s on 16 vCPUs (AMD EPYC).", "DD-RSH-CAM+SOC single point (12 atoms, 75 k-points): 4.4 min on 16 vCPUs (Intel Xeon).", "DD-RSH-CAM's screened stand-in+SOC single point with band energies (12 atoms, 75 k-points, bands at 4 k-points): 12 min on 16 vCPUs (Intel Xeon).", "Together these used 5.7 vCPU-hours."]}}